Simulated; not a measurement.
{"property": "adsorption energy", "adsorbate": "SiF2", "adsorbate_name": "silicon difluoride", "adsorbate_formula": "F2Si", "surface": "bare cubic TaN(100), distorted", "definition": "The energy of the slab with one adsorbate, less those of the relaxed clean slab and the free adsorbate, so that a negative one means binding. It has no zero-point, thermal or spin–orbit term.", "method": "Plane-wave PAW DFT, with a dipole correction and Gaussian smearing of 0.2 eV, extrapolated to none. r²SCAN+rVV10 relaxed the slabs at a cutoff of 570 eV with a Γ-centred 3×3 mesh. rev-vdW-DF2 and vdW-DF2 each relaxed the lowest structure and its references again, with no search of its own (so a looser form may be lower in it) and with the slab scaled to its own lattice, at 510 eV (570 for vdW-DF2). The free adsorbate is in a box, at Γ with 0.01 eV of smearing. The DFT code's cutoffs are the middle of a smooth edge, and its single points have its search for lower electronic states. The slab's runs have no spin.", "slab": "The slab was cut from the bulk crystal, with 3 atomic layers. The lowest is held at the bulk's places. The best arrangements from annealing with the learned potential PET-MAD-S were at most 0.01 eV lower in DFT. Its cell has 48 Ta and 48 N, and one adsorbate on one side, which is 0.65 per nm².", "search": "The learned potential PET-MAD with D3 and another learned potential proposed poses from 208 starts and 24 further moves. DFT took a few steps in 10 trials, and went on to relax 2. The search was for the whole molecule, and didn't look for its reactions, whose products may lie much lower. Starts were put in contact, so a barrier may lie between the gas and a structure here.", "known_errors": "Against 5 measured energies of small molecules on RuO₂, IrO₂ and TiN, r²SCAN+rVV10 failed our check. It missed them by 0.47 eV on average (41% of their mean), mostly binding too strongly. The other methods' errors in the energies were 31% in rev-vdW-DF2, 17% in vdW-DF2 and 36% in RPBE. None of those adsorbates had F or Si. Against the RPA on its own structures, on Cu, Ru, Mo and TiN, r²SCAN+rVV10 bound molecules more strongly by 0.42 eV on average (44%, in 38 cases), and atoms and radicals by 0.45 eV (12%, in 17). rev-vdW-DF2 did so by 21% and 13%. In 70 random cases, two searches that were at least as thorough as this one differed by over 0.05 eV in five (by up to 1.2 eV, or about 50%), and in a sixth only one of them found a minimum with the molecule whole. So a lower structure is missed in a few per cent or more. In 25 cases, 1.3 to 2 times the area moved the energy by 0.02 eV on average (1%), and 0.19 at most. On ten metallic faces two more held layers moved CO's and O's energies by 0.06 eV on average (2%), and by 0.13 at most. ", "notes": ["Real cubic TaN has vacancies. This perfect, thin slab distorts, which lifts one top N in four and lowers the energy by about 0.17 eV for each top Ta. That pattern is this cell's, not a measured one, and an adsorbate can change it.", "Relaxed again without the adsorbate, the slab ended 0.06 eV below its first form in r²SCAN+rVV10, and the energies count from that lower one. The search was then made again on the lowered slab, and its counts are of that second one.", "The energies here count from a higher, metastable form."], "adsorption_energy_eV": {"r²SCAN+rVV10": -5.04, "rev-vdW-DF2": -3.88, "vdW-DF2": null}, "why_null": {"vdW-DF2": "The slab doesn't keep its form in that functional, where atoms of the clean one moved by up to 1.6 Å."}, "agreement": "The 2 functionals agree on the sign. They span 1.16 eV, or 23% of r²SCAN+rVV10's value.", "in_r²SCAN+rVV10": {"geometry": {"about": "A bond here is a distance within 0.4 Å of the sum of two covalent radii, or 0.3 Å with H.", "binding": "Its Si is bonded to 2 N of the surface; 1 of its F is bonded to 1 Ta of the surface. Within the slab 6 Ta–N bonds opened and 1 Ta–N bond formed.", "bonds_to_the_surface": {"adsorbate Si (which had bonds to 2 F) to surface N (which had bonds to 1 Ta)": {"ang": [1.66], "bond_index_ICOBI": [0.96]}, "adsorbate Si (which had bonds to 2 F) to surface N (which had bonds to 5 Ta)": {"ang": [1.69], "bond_index_ICOBI": [0.89]}, "adsorbate F (which had bonds to 1 Si) to surface Ta (which had 5 N among its neighbours)": {"ang": [2.27], "bond_index_ICOBI": [0.2]}}, "height_of_its_lowest_F_over_the_outermost_N_ang": 0.28, "its_most_changed_bonds_free_and_adsorbed_ang": {"Si–F": [[1.599, 1.683], [1.599, 1.58]]}, "angles_free_and_adsorbed_deg": {"at its bonded Si": [[100.6], [99.8]]}, "largest_move_in_the_slab_but_for_H_ang": {"N": 1.67}, "shortest_distance_to_its_periodic_images_ang": 11.05}, "parts_of_the_energy_eV": {"straining_the_slab": 2.33, "straining_the_adsorbate": 0.1, "joining_the_two_in_those_shapes": -7.47}, "rVV10's_term_within_the_whole_eV": -0.22, "bader_charges_e": {"net_on_the_adsorbate's_atoms": 1.52, "at_its_closest_bonds_before_and_after": {"surface N (which had bonds to 1 Ta)": [-1.12, -1.78], "adsorbate Si (which had bonds to 2 F)": [1.75, 3.27], "surface N (which had bonds to 5 Ta)": [-1.76, -1.91], "adsorbate F (which had bonds to 1 Si)": [-0.88, -0.88]}}, "dipole_of_the_free_adsorbate_debye": 0.97, "work_function_clean_and_covered_eV": [4.13, 4.06], "d_band_centre_of_the_clean_site_from_the_fermi_level_eV": {"Ta": 0.54}, "vibrations": {"about": "Harmonic and unscaled. The slab is fixed but for atoms bonded to the adsorbate (unless 6.5 or more times as heavy as their partner), so some modes are partly the slab's. The zero-point change is with all of it fixed. The adsorbed list has only modes with over 12% of their kinetic energy on the adsorbate, so it may lack the Si–N stretching against the surface, in which mostly the slab's lighter atom moves. Modes against the surface are rough, and those under 100 cm⁻¹ aren't listed.", "free_per_cm": [864, 845, 340], "adsorbed_per_cm": [1058, 967, 898, 738, 639, 503, 459, 399, 338, 289, 217, 197, 165, 133, 117], "change_of_zero_point_energy_on_adsorption_eV": 0.11}, "other_relaxed_structures": [{"binding": "Its Si is bonded to 1 N and 1 Ta of the surface; 1 of its F is bonded to 1 Ta of the surface.", "closest_bonds": ["adsorbate Si (which had bonds to 2 F) to surface Ta (which had 5 N among its neighbours), 2.62 Å", "adsorbate Si (which had bonds to 2 F) to surface N (which had bonds to 1 Ta), 1.73 Å"], "energy_from_the_same_zero_eV": -4.27}], "structure": {"about": "In Å, from the slab's nearest atom, with z along the outward normal.", "cell_ang": [[12.409, 0.0, 0.0], [0.0, 12.409, 0.0], [0.0, 0.0, 22.0]], "adsorbate": ["Si -1.03 1.24 0.38", "F -1.51 1.34 1.88", "F -0.10 2.63 0.28"], "nearest_atoms_of_the_slab": ["N 0.00 0.00 0.00", "N -2.31 1.38 -0.71", "Ta 0.99 3.13 -1.64", "Ta 0.29 -0.28 -1.79", "N 1.42 4.99 -0.88", "N -1.47 4.40 -1.83", "N -0.23 2.09 -2.84", "Ta -2.89 -0.11 -2.01", "N 1.99 1.10 -1.96", "Ta -2.94 2.90 -1.98", "N -1.44 -1.85 -1.94", "Ta 0.14 2.74 -6.31", "Ta -1.42 1.18 -4.16", "Ta 1.85 4.35 -4.19"]}}, "as_the_other_functionals_relaxed_it": {"rev-vdW-DF2": {"lattice_longer_by_percent": 0.4, "binding": "Its Si is bonded to 2 N of the surface; 1 of its F is bonded to 1 Ta of the surface. Within the slab 7 Ta–N bonds opened and 1 Ta–N bond formed.", "bond_from_its_Si_to_N_ang": 1.67, "clean_slab's_largest_move_from_r²SCAN+rVV10's_scaled_one_ang": 0.2}}, "orbital_levels_from_the_vacuum_eV": {"about": "An empty level within 1.2 eV of the vacuum is left out.", "r²SCAN+rVV10": {"free_adsorbate": {"highest_filled": -7.35, "lowest_empty": -2.88}}}, "runs_below": "They are those on the slab with its adsorbate, and any that ran out of memory. The references' had like inputs, and are left out with their warnings. The first steps were stopped after six on purpose, which the DFT code can call a failure.", "run_times": ["run in the DFT code that needed more memory, 22 runs: 147 to 824 s each on 8 vCPUs (AMD EPYC, Intel Xeon).", "relaxations with a learned potential, and not DFT, 2 runs (99 atoms): 32 to 39 s each on one shared H100.", "search for poses with the learned potential PET-MAD-S 1.6.0 and D3, 2 runs (99 atoms): 411 to 659 s each on 16 vCPUs (AMD EPYC, Intel Xeon).", "r²SCAN+rVV10 first steps from several poses in the DFT code, 6 runs (99 atoms): 1,175 to 3,840 s each on 16 vCPUs (AMD EPYC, Intel Xeon).", "r²SCAN+rVV10 relaxation, 5 runs (99 atoms): 286 to 1,210 s each on 16 vCPUs (AMD EPYC, Intel Xeon).", "r²SCAN+rVV10 forces at displaced structures, for vibrations, in the DFT code, 2 runs (99 atoms): 5,543 to 19,922 s each on 16 vCPUs (Intel Xeon).", "r²SCAN+rVV10 single point, 4 runs (99 atoms): 443 to 2,268 s each on 16 vCPUs (Intel Xeon).", "rev-vdW-DF2 relaxation (99 atoms): 1,459 s on 16 vCPUs (Intel Xeon).", "rev-vdW-DF2 single point (99 atoms): 96 s on 16 vCPUs (AMD EPYC).", "vdW-DF2 relaxation (99 atoms): 892 s on 16 vCPUs (Intel Xeon).", "vdW-DF2 single point (99 atoms): 113 s on 16 vCPUs (AMD EPYC)."]}